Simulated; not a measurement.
{"property": "capture of carriers at a defect's level", "host": "4H-SiC", "formula": "SiC", "space_group": "P6_3mc", "defect": "Ga on a site of Si next to Ga on a site of Si", "symbol": "Ga_Si–Ga_Si", "level": "(-1/-2)", "lies_on": "the hexagonal site of Si and the hexagonal site of Si", "series": ["Capture at the levels of Ga_Si–Ga_Si in 4H-SiC", "Capture at the (-1/-2) level of Ga_Si in 4H-SiC, alone and with a neighbouring defect"], "method": "Every value is calculated by DFT, and not measured, in our plane-wave PAW DFT code. Each is under its method's name: the screened hybrid HSE06; DD-r²SCAN, which is r²SCAN with a share of 1/ε∞ = 0.151 of unscreened exact exchange; the middle-range hybrid HISS; or plain r²SCAN, whose gap is too narrow. The cell has 160 sites, on r²SCAN's lattice, with a shifted 2×2×2 k-mesh and smooth cutoffs centred on 390 eV (HSE06, DD-r²SCAN, HISS and r²SCAN). Each charge's start came from a search of many sites, shapes and spins in r²SCAN and HSE06, on an earlier build. HSE06 relaxed those starts. To find two states that a downhill path joins, one charge's structure is then given the other charge and relaxed. Each method relaxed both states at those spins, and followed each along the line through the minima, with closed shells kept unpolarised. Lower electronic states were searched for at both minima's structures, and not at the other points. The points take a looser SCF tolerance than the default, which moved a test's energy by under 0.2 meV. Where the carrier leaves its orbital on the defect, the difference of the two curves is extended as a straight line. Levels have Kumagai and Oba's correction (Phys. Rev. B 89, 195205), and count from that method's own band edges. The ions beyond the cell are added, as a second vibration that a point charge displaces, to the relaxation energies, Huang–Rhys factors, light, barriers and cross-sections. Cross-sections follow Alkauskas, Yan and Van de Walle (Phys. Rev. B 90, 075202), on each method's anharmonic curves. All take HSE06's electron–phonon coupling with the bands within 26 meV of the edge, uncorrected for the cell's charge, and a point charge's Sommerfeld factor at HSE06's harmonic mean mass. That analysis is by our own code. There is no spin–orbit coupling, dispersion term, vibrational entropy or narrowing of the gap by vibrations.", "lab_check": {"result": "This kind missed most of the marks that were set before it was compared with measurements. Only its levels passed. The figures are HSE06's, mostly for Si, Ge and GaN, and no gate oxide or silicon nitride was checked.", "levels": "Passed in HSE06 and DD-r²SCAN, and missed in the other two. 55 of 57 were found, and missed by 0.13 eV on average (10% of the gap), and by up to 0.67. DD-r²SCAN's missed by 0.13, HISS's by 0.18 and r²SCAN's by 0.28. Differences within a host missed by 0.14 eV, which is 90% of their mean size, though those over 0.2 eV had the right sign in 93% of pairs. The only three in oxides (Ga₂O₃ and ZnO) were all about 0.4 eV too shallow (34 to 71% of their depth). HSE06's gaps of GaN and AlN are 8% too narrow, and the other hybrids' 5 to 16% too wide. Oxides' gaps may be further off.", "relaxation_energies": "Missed. 20 were too large by 0.17 eV on average (53% of the measured mean), as an offset and not a factor, and the other hybrids' were larger still. In GaN about 0.07 eV of that comes from how the measured ones are defined. Changes within a host were good to 28%, and those over 0.1 eV had the right sign in 96% of pairs. Ten phonon energies were 37% too low, largely as they leave out the ions beyond the cell.", "light": "Missed. All 16 energies were too low, by 0.45 eV on average (17%; DD-r²SCAN's missed by 12% and HISS's by 11%) and by up to 1.3 in ZnO, though changes over 0.2 eV within a host all had the right sign. Ten widths in GaN were within 11% on average, but their order was unreliable.", "cross_sections": "Missed badly. 30 of 44 got a value. The 16 that release under three times their relaxation energy were off by a median factor of 10, and by up to 10⁵. The other 14 were off by a median factor of about 6,000, and by up to 10¹⁰ or more, nearly all too low, as were all 7 at attractive centres.", "barriers": "Missed. The cross-sections' own had a value for only 11, which missed by 0.02 eV on average, or as much as their size. Of the 16 classical barriers on the curves, 8 were under 0.1 eV, and the rest were 0.12 to 2.3 eV. So a high barrier or a small cross-section here doesn't show that the real capture is slow."}, "known_error": "A random sample, of 69 levels of 25 defects, was repeated in HSE06 in a cell about twice as large, at one k-point. In gaps over 2 eV the levels moved by 0.3% of the gap on average, the relaxation energies by 1.5% of their mean and the barriers by 5% of theirs. In narrower gaps those were 1.3%, 7% and 27%, the last mostly in a few cases. Cross-sections typically moved under twofold, but at worst by over 10⁵ (in Ge). By the later, fuller set of those repeats, about one in nine distances between the minima, and one in seven Huang–Rhys factors, moved by 10% or more. Searching 26 crossings in all coordinates changed their barriers by about 20% of their mean, and lowered 5 by over 0.1 eV. In a small cell, VASP's HSE06 repeated 172 sums of the two relaxation energies to 0.3% of their mean in the wider gaps, and to 0.5% in the narrower. In one more it ended in another electronic state, and was 55% higher. A barrier that rests on an extended curve is rough. Searching 61 defects again, with three times the random moves, found a lower state at 7 of their 183 stable charges (4%).", "definitions": "Q is the mass-weighted distance along the straight line from the higher charge's minimum (x = 0) to the lower's (x = 1). A charge's relaxation energy is its energy at the other's structure above its own minimum. Its phonon energy is from the cell's curvature along Q about that minimum, and its Huang–Rhys factor counts the phonons in its relaxation. A barrier on the curves is the least classical energy at which the two states meet, with the carrier at its band's edge. Tunnelling or a crossing off the line can make a real activation energy far lower, and a repulsive centre's field adds to it. Marcus's is (released − λ)²/4λ, for the mean relaxation energy λ, where the two are within twofold. A capture is inverted if it releases more than the final charge's relaxation energy. Light's energies are vertical ones, between the level and that band's edge. They're given where they lie in the gap and both charges keep the carrier on the defect, and don't show that it glows. A width is at half height, for a Gaussian. It takes one vibration along the line for all those in the cell, and so is narrower than they would give wherever soft and stiff ones both take part. A cross-section is for direct capture by many phonons alone, into one final structure, and is the coefficient over √(3kT/m), with the density-of-states mass. It leaves out capture through excited or hydrogen-like states, other vibrations, Auger capture and light, so a real one can be far larger. The carrier is taken to be in its band, though many oxides trap holes by themselves. A host's atom between the sites, with an empty site beside it, has sometimes just swung aside by about 1 Å, with its bonds whole. A small v is a vacancy.", "notes_with_values_in_HSE06_unless_they_name_another_method": ["Some of these results are doubtful; see the notes after them."], "band_gap_eV": {"HSE06": 3.14, "DD-r²SCAN": 3.5, "HISS": 3.68, "r²SCAN": 2.61}, "level_above_valence_band_eV": {"HSE06": 0.97, "DD-r²SCAN": 1.11, "HISS": 1.16, "r²SCAN": 0.74}, "distance_between_the_minima_u½Å": {"HSE06": 0.96, "DD-r²SCAN": 0.97, "HISS": 1.11, "r²SCAN": 0.76}, "longest_move_of_an_atom_Å": {"HSE06": 0.06, "DD-r²SCAN": 0.06, "HISS": 0.07, "r²SCAN": 0.05}, "part_of_each_relaxation_energy_from_ions_beyond_the_cell_eV": 0.09, "states": [{"charge": -1, "net_spin_μB": 1, "structure_in_HSE06": "One Ga lies on a 4-fold site of Si, with 4 C at 1.98 to 2.02 Å. One Ga lies on a 4-fold site of Si, with 4 C at 1.98 to 2.03 Å. Those two atoms are 3.06 Å apart.", "relaxation_energy_eV": {"HSE06": 0.28, "DD-r²SCAN": 0.29, "HISS": 0.36, "r²SCAN": 0.2}, "phonon_energy_meV": {"HSE06": 42, "DD-r²SCAN": 43, "HISS": 44, "r²SCAN": 41}, "Huang_Rhys_factor": {"HSE06": 5.2, "DD-r²SCAN": 5.4, "HISS": 7.0, "r²SCAN": 3.4}}, {"charge": -2, "net_spin_μB": 0, "structure_in_HSE06": "One Ga lies on a 4-fold site of Si, with 4 C at 1.96 to 2.01 Å. One Ga lies on a 4-fold site of Si, with 4 C at 1.96 to 2.01 Å. Those two atoms are 3.08 Å apart.", "relaxation_energy_eV": {"HSE06": 0.33, "DD-r²SCAN": 0.35, "HISS": 0.44, "r²SCAN": 0.24}, "phonon_energy_meV": {"HSE06": 47, "DD-r²SCAN": 48, "HISS": 50, "r²SCAN": 48}, "Huang_Rhys_factor": {"HSE06": 5.9, "DD-r²SCAN": 6.1, "HISS": 7.8, "r²SCAN": 4.0}}], "electron_capture": {"reaction": "Ga_Si–Ga_Si(-1) + e⁻ → Ga_Si–Ga_Si(-2)", "centre": "repulsive", "energy_released_eV": {"HSE06": 2.17, "DD-r²SCAN": 2.39, "HISS": 2.52, "r²SCAN": 1.87}, "Marcus's_barrier_eV": {"HSE06": "over 2.5", "DD-r²SCAN": "over 2.5", "HISS": "over 2.5", "r²SCAN": "over 2.5"}, "emitted_light_eV": {"HSE06": 1.84, "DD-r²SCAN": 2.04, "HISS": 2.08, "r²SCAN": 1.62}, "its_width_at_0_K_eV": {"HSE06": 0.36, "DD-r²SCAN": 0.37, "HISS": 0.4, "r²SCAN": 0.33}, "absorbed_light_that_frees_the_carrier_eV": {"HSE06": 2.45, "DD-r²SCAN": 2.68, "HISS": 2.88, "r²SCAN": 2.07}, "doubts_on_the_cross_section": "In HSE06 the capture releases over three times its relaxation energy, where one vibration gives far too little, and other routes usually take over. The coupling along the line is very weak, as it is where symmetry forbids it, so other vibrations, or a band just past the edge, may carry the capture.", "direct_multiphonon_cross_section_at_300_K_cm²": {"HSE06": "under 1e-24", "DD-r²SCAN": "under 1e-24", "HISS": "under 1e-24", "r²SCAN": "under 1e-24"}, "in_HSE06": {"coupling_eV_per_u½Å": 0.0033, "coupling_taken_at": "Ga_Si–Ga_Si(-2)", "Sommerfeld_factor_at_300_K": 0.014}}, "hole_capture": {"reaction": "Ga_Si–Ga_Si(-2) + h⁺ → Ga_Si–Ga_Si(-1)", "centre": "attractive", "energy_released_eV": {"HSE06": 0.97, "DD-r²SCAN": 1.11, "HISS": 1.16, "r²SCAN": 0.74}, "barrier_rests_on_an_extended_curve_in": "HSE06, DD-r²SCAN, HISS and r²SCAN", "barrier_on_the_curves_eV": {"HSE06": "0.5 to 0.8, by where the extension begins", "DD-r²SCAN": "0.6 to 1.1, by where the extension begins"}, "Marcus's_barrier_eV": {"HSE06": 0.36, "DD-r²SCAN": 0.49, "HISS": 0.36, "r²SCAN": 0.3}, "emitted_light_eV": {"HSE06": 0.69, "DD-r²SCAN": 0.82, "HISS": 0.8, "r²SCAN": 0.54}, "its_width_at_0_K_eV": {"HSE06": 0.31, "DD-r²SCAN": 0.31, "HISS": 0.34, "r²SCAN": 0.28}, "absorbed_light_that_frees_the_carrier_eV": {"HSE06": 1.3, "DD-r²SCAN": 1.46, "HISS": 1.6, "r²SCAN": 0.98}, "doubts_on_the_cross_section": "An attractive centre often captures much faster through its hydrogen-like states.", "direct_multiphonon_cross_section_at_300_K_cm²": {"HISS": 6.5e-16, "r²SCAN": 9.3e-15}, "in_HSE06": {"coupling_eV_per_u½Å": 0.12, "coupling_taken_at": "Ga_Si–Ga_Si(-1)", "Sommerfeld_factor_at_300_K": 27.0}}, "agreement_between_methods": {"the_level_lies": {"in the gap's lower half": "HSE06, DD-r²SCAN, HISS and r²SCAN"}, "the_lower_barrier_on_the_curves_is": {"the hole's": "HISS and r²SCAN"}, "the_electron's_capture_is": {"inverted": "HSE06, DD-r²SCAN, HISS and r²SCAN"}, "the_hole's_capture_is": {"inverted": "HSE06, DD-r²SCAN, HISS and r²SCAN"}, "range_of_λ_among_the_hybrids_as_percent_of_its_mean": 29}, "atoms_in_HSE06": {"orbital_that_takes_the_carrier": "By Löwdin's projections at x = 0.5 and one k-point, which can make like atoms differ, it has 28% on C5 (mostly p), 12% on C6 (mostly p) and 12% on C7 (mostly p), and 7% on the half of the atoms that is furthest from the defect.", "bonds_and_near_distances_that_change_most_Å_from_-1_to_-2": ["C5–Ga2 2.023 → 1.960", "C5–Ga1 2.022 → 1.961", "Si1–C7 1.868 → 1.835", "C6–Si2 1.867 → 1.833", "C3–Ga2 1.981 → 2.011", "C4–Ga1 1.982 → 2.012"], "columns": "atom | place at x = 0, in Å from the defect's middle | move to x = 1, in Å | moments at x = 0 and 1, in μB | Bader charges likewise", "nearest_atoms": ["Ga1 | 0.77 1.32 0.00 | -0.04 0.04 -0.03 | 0.06 0.00 | 1.31 1.33", "Ga2 | -0.77 -1.32 0.00 | -0.05 0.01 -0.03 | 0.06 0.00 | 1.31 1.33", "C1 | 2.37 0.40 -0.70 | 0.00 0.01 0.00 | 0.01 0.00 | -2.64 -2.67", "C2 | 0.84 -2.24 -0.70 | -0.01 -0.01 0.00 | 0.01 0.00 | -2.64 -2.67", "C3 | -0.80 -1.31 1.98 | 0.00 0.00 0.00 | 0.01 0.00 | -2.64 -2.66", "C4 | 0.73 1.34 1.98 | 0.00 0.01 0.00 | 0.01 0.00 | -2.64 -2.66", "C5 | -0.93 0.54 -0.77 | 0.04 -0.02 0.03 | 0.30 0.00 | -2.16 -2.41", "C6 | 0.72 3.22 -0.71 | 0.03 0.03 0.01 | 0.11 0.00 | -2.57 -2.68", "C7 | -2.44 -2.23 -0.71 | -0.01 -0.04 0.01 | 0.10 0.00 | -2.57 -2.67", "Si1 | -2.34 -3.97 -0.03 | -0.01 -0.01 -0.01 | 0.02 0.00 | 2.85 2.86", "Si2 | 2.27 4.01 -0.03 | 0.00 0.02 -0.01 | 0.02 0.00 | 2.85 2.86"]}, "curves_in_HSE06": {"columns": "x | Q in u½Å | the cell's energy in eV above its own minimum, of Ga_Si–Ga_Si(-1) | of Ga_Si–Ga_Si(-2). Brackets mark a point that the curve leaves out, as one charge's electrons are changing their state there or before it, and a dash one that wasn't obtained.", "points": ["-3.64 | -3.48 | 2.591 | 4.778", "-2.66 | -2.54 | 1.396 | 3.057", "-1.74 | -1.67 | 0.601 | 1.758", "-0.85 | -0.82 | 0.143 | 0.820", "0.00 | 0.00 | 0.000 | 0.243", "0.25 | 0.24 | 0.012 | 0.137", "0.50 | 0.48 | 0.048 | 0.061", "0.75 | 0.72 | 0.107 | 0.015", "1.00 | 0.96 | 0.188 | 0.000", "1.76 | 1.68 | (0.545) | 0.142", "2.55 | 2.44 | (1.032) | 0.603", "3.36 | 3.21 | – | 1.401", "4.20 | 4.02 | – | 2.599"]}, "host_crystal": {"primitive_cell_Å": ["3.0779 0.0000 0.0000", "-1.5390 2.6655 0.0000", "0.0000 0.0000 10.0772"], "supercell_matrix": [[0, 4, 0], [2, -1, -1], [-5, -2, 0]], "nearest_image_Å": 12.3, "means_over_directions_in_r²SCAN": {"optical_permittivity": 6.64, "static_permittivity": 10.0, "mean_longitudinal_optical_phonon_meV": 121}, "masses_of_one_band_and_valley_in_HSE06": {"electron": {"density_of_states": 0.35, "harmonic_mean": 0.34}, "hole": {"density_of_states": 1.6, "harmonic_mean": 0.68}}}, "notes_on_the_results": {"notes_with_values_in_HSE06_unless_they_name_another_method": ["In the search for starts this pair at -2 lay above its separated parts at every Fermi level, so there it isn't bound, and would last only while they can't move.", "In HSE06 and DD-r²SCAN the range of the hole's barrier includes an extension from a point at which two orbitals seem to mix, which tends to be too high."]}, "run_times": ["HSE06 relaxation and search for lower electronic states in our DFT code, 3 runs (160 atoms): 22 to 26 s each on one H100.", "HSE06 in our DFT code: both charges' relaxations, the points of both curves, and the searches for lower electronic states (160 atoms): 154 s on one H100.", "HSE06 relaxation of the perfect supercell, and band edges in the primitive cell, in our DFT code (160 atoms): 12 s on one H200.", "HSE06 electron–phonon couplings with the band edges in our DFT code (160 atoms): 135 s on one H100.", "DD-r²SCAN in our DFT code: both charges' relaxations, the points of both curves, and the searches for lower electronic states (160 atoms): 186 s on one H100.", "DD-r²SCAN relaxation of the perfect supercell, and band edges in the primitive cell, in our DFT code (160 atoms): 15 s on one H100.", "HISS in our DFT code: both charges' relaxations, the points of both curves, and the searches for lower electronic states (160 atoms): 260 s on one H100.", "HISS relaxation of the perfect supercell, and band edges in the primitive cell, in our DFT code (160 atoms): 33 s on one H200.", "r²SCAN in our DFT code: both charges' relaxations, the points of both curves, and the searches for lower electronic states (160 atoms): 744 s on 32 vCPUs (Intel Xeon 6975P-C).", "r²SCAN relaxation of the perfect supercell, and band edges in the primitive cell, in our DFT code (160 atoms): 17 s on 32 vCPUs (AMD EPYC)."]}